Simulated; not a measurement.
{"formula": "CsTlHg2Se4", "space_group": "I222", "property": "Bader charges", "method": {"name": "r²SCAN+rVV10, with Bader's analysis of the density", "program": "our DFT code", "known_error": "In our tests on over 100 crystals, our DFT code's and VASP's mean charges of an element differed by 0.01 e in the median, and by about 0.3 e at most, in perchlorates, where our DFT code's match a calculation with all the electrons."}, "notes": ["A Bader charge is not an oxidation state: in a salt it's usually smaller, and in an alloy it also counts how the atoms share the space.", "Our own script averages the atoms' charges, and gives any maximum of the density on a bond between two like atoms of a non-metal or metalloid to those atoms.", "The values leave out spin–orbit coupling.", "The remaining notes are on the crystal's structure and ground state.", "The gap in r²SCAN+rVV10 is typically 20 to 30% too narrow, by our tests."], "values": {"mean_charges_e": {"Cs": 0.8, "Tl": 0.75, "Hg": 0.35, "Se": -0.56}, "mean_basin_volumes_Å3": {"Cs": 37.1, "Tl": 25.4, "Hg": 28.3, "Se": 35.6}}, "structure": {"cell": {"a": 6.952, "b": 8.431, "c": 9.127}, "sites": [["Cs", "2a", 0, 0, 0], ["Tl", "2c", 0, 0, 0.5], ["Hg", "4j", 0, 0.5, 0.1773], ["Se", "8k", 0.2218, 0.1822, 0.329]], "relaxed_in": "r²SCAN+rVV10", "starting_structure": "a calculated one from the Alexandria database"}, "ground_state": {"method": "r²SCAN+rVV10", "program": "our DFT code", "energy_above_hull_meV_per_atom": 15, "magnetic_order": "none"}, "notes_on_the_results": {"notes": ["The basins leave out 2% of the cell, where the density is under 0.001 electrons per bohr³."]}, "run_times": {"this_property": ["Our DFT code, r²SCAN+rVV10 single point with Bader charges (8 atoms, 144 k-points): 39 s on 4 vCPUs (Intel Xeon)."]}}